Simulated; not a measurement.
{"step": "SiCl3OH* → SiCl3* + OH*", "face": "Mo₅Si₃(110)", "about": "Part of a network of reactions for the thermal atomic layer deposition of Mo5Si3 on itself. The slab was cut from the crystal at rev-vdW-DF2's lattice (a = 9.661, c = 4.905 Å), and is 6.8 Å thick, with its lowest 39% of atoms held and Si outermost. In rev-vdW-DF2 it had the lowest surface energy of 18 endings of 3 low-index faces that aren't polar, each in its smallest cell, at chemical potentials midway between those of the film's equilibria with its two neighbouring solids. In rev-vdW-DF2's tests of this slab with Cl, CO and an adatom, a finer k-mesh than the energies' moved an energy of adsorption by up to 0.01 eV (0.7%), a wider cell (where the site was the same) by 0.010 eV (0.5%), and more held layers by 0.11 eV (5.8%), where the percentages are of those energies' mean size.", "method": "Plane-wave PAW DFT in our DFT code. rev-vdW-DF2 made the structures and vibrations, from starts that learned potentials proposed, and r²SCAN+rVV10, optB88-vdW and RPBE are single points on those structures. optB88-vdW is close kin to rev-vdW-DF2, so their agreement shows little, and RPBE has no dispersion, so it binds large fragments too weakly. A star marks what is adsorbed. Each fragment is alone in its cell on a clean face, where a film that grows is crowded and rough. Energies are electronic, with no zero-point energy unless they say so. The slab is Mo30Si24, with its lowest 21 atoms held, in a cell of 1.01 nm² by 25 Å, with a dipole correction. Its k-mesh is 2×2 shifted for structures and 3×3 for energies, which are extrapolated from a Gaussian smearing of 0.2 eV. Each energy had a search for lower electronic states. rev-vdW-DF2's also tested for a magnet, and the other methods have spin only where it found one. Wavenumbers are with the slab held still, so by the reduced mass the stretch of a bond to one of its atoms is too low, by up to about half where that atom is much the lighter. Reactants and products are each at their lowest found, and apart, from runs that aren't among those timed here. For a metal complex that any cycle doses, a whole silane, H2, O2, O3 and N2O, that is only among the forms in which it lands from the gas. Free molecules and solids were relaxed in rev-vdW-DF2 too, in cells and meshes of their own, and each method has one cutoff for them and the slab. Atoms count as bonded within 1.22 times the sum of their covalent radii plus 0.1 Å, and hollows of different stacking aren't told apart.", "search": "The learned potential PET-MAD began 36 scans and 80 guesses with the bonds half made, and refined the lowest. Another learned potential climbed from 32 copies of the lowest tops. DFT tried 3 of the lowest paths, and a lower one may exist. Moves between sites and conformers are taken to be faster than the step. One calculator jumped between all these structures, which is the likely cause of any warning on its trajectory's energy.", "known_errors": ["Against 15 barriers of small molecules on Ru, Rh, Ir and NiAl, derived from measurements (three are those of functionals that match molecular beams, one of them RPBE), the mean absolute error was 0.41 eV (46% of the mean size) in rev-vdW-DF2, 0.50 (55%) in r²SCAN+rVV10, 0.35 (39%) in optB88-vdW and 0.16 (18%) in RPBE. On average rev-vdW-DF2 put the 7 from the gas 0.56 eV (77%) too low, the 5 splittings on the surface 0.29 eV (31%) too low and the 3 recombinations 0.28 eV (22%) too high. In rev-vdW-DF2, 29 differences between them of over 0.2 eV (0.87 on average) were 58% off, and 86% had the right sign. So rev-vdW-DF2 missed our pass mark (0.2 eV and 25%, with differences under 50% off and 85% right in sign). RPBE met it. Trends between faces are barely tested. No measured case had a halogen, a precursor or a large ligand, or was on Mo or a silicide.", "A random 162 steps were searched again on PET-MAD alone, about three times as hard and from another seed. In rev-vdW-DF2 its top was over 0.1 eV lower (about 14% of a typical barrier) in 24, and that much higher in 11. Only 10 of the lower ones were converged saddles that lead to the products, and those were at most 0.5 eV lower.", "As a test of the program alone, VASP made r²SCAN+rVV10 single points on the same structures for 1099 steps of smaller fragments without spin. Its barriers differed from our DFT code's by a mean 0.004 eV (0.6% of their mean size), and by at most 0.03."], "outcome": "The top is a saddle that was converged on DFT's forces, with a negative curvature along its mode. DFT relaxations from its two sides gave the structures before and after it. Those could stop at 0.05 eV/Å, so either may be a shelf and no true minimum. The saddle's mode hardly changes the reacting O–Si distance, so it's mainly another motion, such as a turn, a slide or an approach to the slab.", "top_above_the_reactants_eV": {"r²SCAN+rVV10": 0.71, "optB88-vdW": 0.75, "RPBE": 0.86}, "top_above_the_free_molecule_eV": {"optB88-vdW": 0.15, "RPBE": 1.01, "signs": "agree"}, "reaction_energy_eV": {"rev-vdW-DF2": -0.79, "r²SCAN+rVV10": -0.72, "optB88-vdW": -0.73, "RPBE": -0.16, "range": "0.63 eV, 105% of their mean size (0.07 eV without RPBE)", "signs": "agree"}, "rates": {"about": "By transition-state theory, at kT/h over the highest in free energy of the top and the two sides, with no tunnelling, diffusion or count of equivalent paths. Where two fragments meet, a constant is per site, and is to be multiplied by both coverages. The adsorbate's atoms vibrate harmonically on a rigid slab, with imaginary modes and those under 50 cm⁻¹ raised to that, which understates the entropy of what is loosely bound.", "°C": [200, 300, 400], "forward": {"rev-vdW-DF2_zero_point_change_to_the_top_eV": 0.0, "rev-vdW-DF2_prefactor_over_the_top_at_300_°C_per_s": "5.6e+11", "log10_rate_constant_per_s": {"rev-vdW-DF2": [4.4, 5.7, 6.6], "r²SCAN+rVV10": [4.2, 5.6, 6.5], "optB88-vdW": [3.8, 5.2, 6.2], "RPBE": [2.6, 4.2, 5.3], "range": [1.8, 1.5, 1.3], "range_without_RPBE": [0.6, 0.5, 0.4]}}, "backward": {"rev-vdW-DF2_zero_point_change_to_the_top_eV": 0.0, "rev-vdW-DF2_prefactor_over_the_top_at_300_°C_per_s": "7.5e+12", "log10_rate_constant_per_s": {"rev-vdW-DF2": [-2.8, -0.1, 1.8], "r²SCAN+rVV10": [-2.2, 0.4, 2.3], "optB88-vdW": [-2.8, 0.0, 1.9], "RPBE": [2.1, 4.0, 5.3], "range": [4.9, 4.1, 3.5], "range_without_RPBE": [0.6, 0.5, 0.5]}}, "from_the_gas": {"about": "Of an ideal gas that is trapped at every collision, and then either leaves or takes this step, on 15 sites a nm².", "collisions_per_site_and_s_at_10_Pa": [6600.0, 6000.0, 5500.0], "log10_chance_per_collision": {"rev-vdW-DF2": [-7.7, -7.2, -6.8], "r²SCAN+rVV10": [-7.8, -7.2, -6.8], "optB88-vdW": [-7.2, -6.8, -6.4], "RPBE": [-16.3, -14.3, -12.8], "range": [9.1, 7.5, 6.4], "range_without_RPBE": [0.6, 0.4, 0.4]}}}, "in_rev-vdW-DF2": {"apart": {"SiCl3OH*": "no bond to the slab", "SiCl3*": "Cl to 1 Mo; Si to 1 Mo", "OH*": "O to 2 Mo"}, "along_the_path": {"before": {"eV_against_the_top_on_the_structures_mesh": -0.46, "parting_O1–Si3_Å": 1.63, "bonded": "no bond to the slab"}, "top": {"eV_against_the_top_on_the_structures_mesh": 0.0, "parting_O1–Si3_Å": 1.73, "bonded": "O to 1 Si"}, "after": {"parting_O1–Si3_Å": 2.68, "bonded": "O to 1 Si; Si to 1 Si"}}, "at_the_top": {"bonds_to_the_slab_Å": {"O1–Si(s)": [1.94]}, "own_bonds_Å": {"O1–H2": 0.99, "O1–Si3": 1.73, "Si3–Cl4": 2.08, "Si3–Cl5": 2.04, "Si3–Cl6": 2.04}, "bader_charge_e": -0.26, "bader_charges_e": {"O1": -1.48, "H2": 0.59, "Si3": 2.82, "Cl4": -0.73, "Cl5": -0.73, "Cl6": -0.73}, "work_function_eV": {"clean": 4.92, "with_it": 4.71}, "largest_move_of_a_slab_atom_Å": 0.06, "wavenumbers_cm-1": "81i 12 31 53 77 89 142 158 224 228 365 409 428 484 593 666 1005 3383", "structure_Å": "O1 0.00 0.00 1.88; H2 -0.51 0.72 2.33; Si3 1.00 -0.97 2.91; Cl4 0.20 -0.26 4.69; Cl5 0.63 -2.98 3.01; Cl6 2.95 -0.37 3.02; Si(s) -0.07 0.06 -0.05"}}, "notes": ["SiCl3OH* is taken as it lands from the gas, with no full bond from its Si to the slab. A form with one may be much lower, and may be the one in which it lands on another face.", "In RPBE the reactant lies above the free molecule at this structure, so that method's rates here mean little."], "run_times": ["a search for a fragment's poses with the learned potential PET-MAD (60 atoms): 621 s on 16 vCPUs (AMD EPYC).", "a search for a step's saddles with the learned potential PET-MAD (60 atoms): 2,036 s on 16 vCPUs (AMD EPYC).", "rev-vdW-DF2 search for a saddle and its ends in our DFT code, with the learned potential PET-MAD choosing the steps, 2 runs (60 atoms): 931 to 4,586 s each on 16 vCPUs (AMD EPYC, Intel Xeon).", "rev-vdW-DF2 relaxation of a slab in our DFT code (54 atoms): 20 s on 16 vCPUs (AMD EPYC).", "rev-vdW-DF2 single point on a slab in our DFT code, with a search for lower electronic states, 3 runs (54 to 60 atoms): 17 to 144 s each on 16 vCPUs (AMD EPYC, Intel Xeon).", "r²SCAN+rVV10 single point on a slab in our DFT code, with a search for lower electronic states, 2 runs (54 to 60 atoms): 51 to 104 s each on 16 vCPUs (AMD EPYC).", "optB88-vdW single point on a slab in our DFT code, with a search for lower electronic states, 2 runs (54 to 60 atoms): 41 to 45 s each on 16 vCPUs (Intel Xeon).", "RPBE single point on a slab in our DFT code, with a search for lower electronic states, 2 runs (54 to 60 atoms): 41 to 98 s each on 16 vCPUs (Intel Xeon).", "searches for saddles and their ends with a learned potential, and not DFT (60 atoms): 24 s on one shared H100.", "rev-vdW-DF2 force constants of an adsorbate by finite differences in our DFT code (60 atoms): 452 s on 16 vCPUs (AMD EPYC)."]}